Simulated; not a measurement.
{"step": "Cu(hfac)(vtms)* + H* → Cu(vtms)* + Hhfac*", "covered_by": "H*, 25 in the cell, or 13.7 a nm²", "abbreviations": {"vtms": "vinyltrimethylsilane, SiC5H12", "Hhfac": "hexafluoroacetylacetone (enol), C5H2O2F6", "hfac": "hexafluoroacetylacetonate, C5HO2F6"}, "face": "θ-CuAl₂(001)", "about": "Part of a network of reactions for the thermal atomic layer deposition of CuAl2 on itself. The slab was cut from the crystal at rev-vdW-DF2's lattice (a = 6.044, c = 4.870 Å), and is 7.1 Å thick, with its lowest 55% of atoms held and Al outermost. In rev-vdW-DF2 it had the lowest surface energy of 29 endings of 9 low-index faces that aren't polar, each in its smallest cell, at chemical potentials midway between those of the film's equilibria with its two neighbouring solids. In rev-vdW-DF2's tests of this slab with Cl, CO and an adatom, a finer k-mesh than the energies' moved an energy of adsorption by up to 0.07 eV (5.8%), a wider cell (where the site was the same) by 0.02 eV (1.8%), and more held layers by 0.10 eV (8.0%), where the percentages are of those energies' mean size. The film is taken to be this form of the crystal, though it may grow in another, or be amorphous.", "method": "Plane-wave PAW DFT in our DFT code. rev-vdW-DF2 made the structures and vibrations, from starts that learned potentials proposed, and r²SCAN+rVV10, optB88-vdW and RPBE are single points on those structures. optB88-vdW is close kin to rev-vdW-DF2, so their agreement shows little. RPBE has no dispersion, so it binds large fragments too weakly, to the slab and to each other. A star marks what is adsorbed. Energies are electronic, with no zero-point energy unless they say so. PET-MAD ran with D3 dispersion. The slab is Al80Cu30, with its lowest 60 atoms held, in a cell of 1.83 nm² by 27.5 Å, with a dipole correction. Its k-mesh is 2×2 shifted for structures and 3×3 for energies, which are extrapolated from a Gaussian smearing of 0.2 eV. Each energy had a search for lower electronic states. rev-vdW-DF2's also tested for a magnet, and the other methods have spin only where it found one. In a bond or a structure the slab's atoms are marked (s) and the layer's (l), and z is from the slab's highest atom under the layer alone. Atoms count as bonded within 1.22 times the sum of their covalent radii plus 0.1 Å, and hollows of different stacking aren't told apart. Wavenumbers are with the slab held still, so by the reduced mass the stretch of a bond to one of its atoms is too low, by up to about half where that atom is much the lighter. The layer is held still too, so the stretch of a heavy atom's bond to one of its light atoms can be several times too low. The layer's copies are spectators, and whatever the equation names is added to them. Every structure has that same count, which stay whole on the slab but are arranged anew, and its energy is taken against the layer alone, as its own search arranged it, which needn't be the lowest way. What is added can squeeze the spectators into the rest of a small cell, which can cost more than on a wide face at this coverage. Only a metal atom that is added, bare or in a complex, may bond to spectators, and not if one of its ligands is their like. Any other bond to one counts as another species, and so as another step. Whether such a layer would form, or last at a process's temperature, isn't tested here. Each reactant and product is at its lowest found, in a cell of its own with the whole layer. But Cu(hfac)(vtms)* was sought by landing the free molecule, so a lower form may lie behind a barrier. A path may pass through such a form, and the values still count from the given one.", "the_layer_alone_in_rev-vdW-DF2": {"copies_by_their_bonds": {"H to 2 Al": 12, "H to 1 Al": 11, "H to 1 Al and 1 Cu": 2}, "copies_under_a_slab_atom": 1, "it_rebuilds_the_face": "It moves atoms of the slab by up to about 1.4 Å."}, "search": "The learned potential PET-MAD began 32 scans, tried tops in 48 further arrangements of the spectators, and refined the lowest. Another search began from a low pose of Cu(hfac)(vtms)* that DFT had relaxed. DFT tried only the lowest few paths, and a lower one may exist. Moves between sites, of the spectators too, are taken to be faster than the step.", "known_errors": ["Against 15 barriers of small molecules on Ru, Rh, Ir and NiAl, derived from measurements (three are those of functionals that match molecular beams, one of them RPBE), the mean absolute error was 0.41 eV (46% of the mean size) in rev-vdW-DF2, 0.50 (55%) in r²SCAN+rVV10, 0.35 (39%) in optB88-vdW and 0.16 (18%) in RPBE. On average rev-vdW-DF2 put the 7 from the gas 0.56 eV (77%) too low, the 5 splittings on the surface 0.29 eV (31%) too low and the 3 recombinations 0.28 eV (22%) too high. In rev-vdW-DF2, 29 differences between them of over 0.2 eV (0.87 on average) were 58% off, and 86% had the right sign. So rev-vdW-DF2 missed our pass mark (0.2 eV and 25%, with differences under 50% off and 85% right in sign). RPBE met it. Trends between faces are barely tested. No measured case had a halogen, a precursor or a large ligand, or was on Mo or a silicide.", "In all 26 whole reactions that were checked against tabulated enthalpies (of metal halides, carbonyls and RuO₄), all four methods put the way from the gaseous precursor to the film too far uphill, by a mean 1.6 to 1.9 eV a molecule (47% to 57% of the mean size). Their spread doesn't show this error, and how it's shared among the steps is unknown.", "That check is of clean faces. Among spectators only two values were checked, water's binding among O on Ru and CO's barrier to burning among O on Rh (with 0.44 of a layer, against the measured 0.5), and the mean absolute error was 0.18 eV (20% of the mean size) in rev-vdW-DF2, 0.33 (37%) in r²SCAN+rVV10, 0.18 (21%) in optB88-vdW and 0.27 (30%) in RPBE. These are too few for a pass.", "A lower arrangement may exist. A fragment that is no step's reactant has seldom had such a start.", "Of 161 random states and tops on covered faces, a search twice as long from another seed found one lower by over 0.1 eV for 29 (18%), by 1.12 eV at most, and only a higher one for 25. It found one for 1 of the 2 that had none.", "In 14 random cases with no spin in the narrower cells, VASP's r²SCAN+rVV10 gave the saddles' heights over their two ends within 0.008 eV of this program's on average (1.0% of their mean size), and 0.04 eV at worst."], "outcome": "The top is a saddle that was converged on DFT's forces, with a negative curvature along its mode. DFT relaxations from its two sides gave the structures before and after it. Those could stop at 0.05 eV/Å, so either may be a shelf and no true minimum.", "top_above_the_reactants_eV": {"covered": {"rev-vdW-DF2": 1.92, "r²SCAN+rVV10": 2.09, "optB88-vdW": 2.04, "RPBE": 1.9, "range": "0.19 eV, 10% of their mean size (0.17 eV without RPBE)"}}, "rates": {"about": "By transition-state theory, at kT/h over the highest in free energy of the top and the two sides, with no tunnelling, diffusion or count of equivalent paths. Where two fragments meet, a constant is per site, and is to be multiplied by both coverages. The adsorbate's atoms vibrate harmonically on a rigid slab, with imaginary modes and those under 50 cm⁻¹ raised to that, which understates the entropy of what is loosely bound. They leave out the layer's own vibrations and the entropy of its arrangements. The products apart have no energy here, so no rise to them is counted.", "°C": [200, 300, 400], "forward": {"rev-vdW-DF2_zero_point_change_to_the_top_eV": -0.05, "rev-vdW-DF2_prefactor_over_the_top_at_300_°C_per_s": "3.9e+13", "log10_rate_constant_per_s": {"rev-vdW-DF2": [-6.3, -2.8, -0.3], "r²SCAN+rVV10": [-8.2, -4.4, -1.7], "optB88-vdW": [-7.7, -3.9, -1.3], "RPBE": [-6.2, -2.7, -0.2], "range": [2.0, 1.7, 1.5], "range_without_RPBE": [1.9, 1.6, 1.4]}}}, "in_rev-vdW-DF2": {"apart": {"Cu(hfac)(vtms)*": "Cu to 3 Al; O to 1 Al; C to 1 Al; O to 2 Al", "H*": "H to 1 Al and 1 Cu"}, "along_the_path": {"before": {"eV_against_the_top_on_the_structures_mesh": -1.31, "parting_Cu1–O20_Å": 2.05, "forming_O20–H34_Å": 2.35, "bonded": "Cu to 3 Al; O to 1 Al; C to 1 Al; O to 2 Al; H to 2 Al"}, "top": {"eV_against_the_top_on_the_structures_mesh": 0.0, "parting_Cu1–O20_Å": 2.98, "forming_O20–H34_Å": 1.29, "bonded": "Cu to 3 Al; O to 1 Al (×2); C to 1 Al; H to 2 Al"}, "after": {"eV_against_the_top_on_the_structures_mesh": -0.82, "parting_Cu1–O20_Å": 2.87, "forming_O20–H34_Å": 0.99, "bonded": "Cu to 2 Al; O to 1 Al (×2); C to 1 Al"}}, "at_the_top": {"bonds_to_the_slab_Å": {"Cu1–Al(s)": [2.41, 2.43, 2.8], "O20–Al(s)": [1.9], "C21–Al(s)": [2.1], "O25–Al(s)": [1.77], "H34–Al(s)": [1.93, 1.97]}, "own_bonds_Å": {"Cu1–C2": 2.12, "Cu1–C5": 2.11, "C2–C5": 1.38, "C5–Si7": 1.9, "Si7–C8": 1.87, "Si7–C12": 1.88, "Si7–C16": 1.87, "O20–C21": 1.49, "C21–C22": 1.5, "C22–C24": 1.35, "C24–O25": 1.32, "C24–C26": 1.52, "C26–F27": 1.37, "C26–F28": 1.35, "C26–F29": 1.35, "C21–C30": 1.54, "C30–F31": 1.36, "C30–F32": 1.35, "C30–F33": 1.37}, "bader_charge_e": -3.11, "bader_charges_e": {"Cu1": -0.62, "C2": -0.12, "C5": -0.72, "Si7": 2.79, "C8": -0.72, "C12": -0.7, "C16": -0.73, "O20": -1.14, "C21": -0.12, "C22": -0.01, "C24": 0.63, "O25": -1.38, "C26": 1.73, "F27": -0.63, "F28": -0.62, "F29": -0.63, "C30": 1.7, "F31": -0.62, "F32": -0.64, "F33": -0.65}, "work_function_eV": {"the_layer_alone": 5.19, "with_it": 4.9}, "wavenumbers_cm-1": "1301i 32 34 36 45 47 52 55 60 64 78 82 86 105 115 117 136 138 156 157 165 172 173 202 206 216 224 255 266 289 295 300 330 344 360 370 410 470 474 493 512 547 562 578 580 618 638 662 669 680 690 692 694 742 749 799 819 830 833 836 866 893 917 935 955 1010 1013 1049 1081 1099 1125 1154 1167 1229 1235 1240 1244 1247 1257 1338 1375 1390 1394 1398 1406 1410 1417 1491 1644 2935 2940 2941 2981 3003 3010 3012 3015 3016 3016 3023 3080 3113", "to_the_nearest_spectators_Å": ["H34–H(l) 2.25", "H11–H(l) 2.35", "O25–H(l) 2.54"], "structure_Å": "Cu1 0.00 0.00 0.93; C2 -0.46 1.29 2.55; H3 0.27 2.10 2.50; H4 -1.50 1.59 2.36; C5 -0.17 0.04 3.04; H6 0.88 -0.14 3.33; Si7 -1.46 -1.23 3.63; C8 -3.14 -0.66 3.03; H9 -3.43 0.31 3.46; H10 -3.91 -1.39 3.30; H11 -3.17 -0.57 1.93; C12 -1.35 -1.19 5.50; H13 -0.36 -1.49 5.86; H14 -2.09 -1.88 5.93; H15 -1.57 -0.18 5.90; C16 -1.02 -2.93 2.99; H17 0.02 -3.20 3.20; H18 -1.17 -3.01 1.91; H19 -1.67 -3.70 3.46; O20 2.92 -0.62 1.02; C21 3.87 0.49 1.28; C22 3.20 1.49 2.18; H23 2.98 1.14 3.19; C24 2.96 2.79 1.93; O25 3.15 3.45 0.80; C26 2.48 3.70 3.05; F27 1.28 4.29 2.72; F28 3.36 4.70 3.26; F29 2.28 3.06 4.22; C30 4.97 -0.15 2.15; F31 4.51 -0.64 3.33; F32 5.93 0.76 2.43; F33 5.60 -1.20 1.53; H34 3.64 -1.41 0.31; Al(s) -0.64 -1.27 -1.01; Al(s) 2.15 -0.72 -0.71; Al(s) 0.19 1.35 -1.08; Al(s) 4.54 1.18 -0.58; Al(s) 2.48 3.59 -0.83; Al(s) 4.84 -1.82 -1.20; H(l) 3.02 -3.44 1.04; H(l) -5.23 -0.63 0.80; H(l) 5.29 2.66 -0.30"}}, "notes": ["Cu(hfac)(vtms)* is bound differently on the clean face (Cu to 3 Al; O to 1 Al (×2); C to 1 Al), so the two faces' values are of unlike states.", "Some of the clean face's values are from a cell of another width.", "The clean face's top is no saddle."], "doubts": ["Some of these results are doubtful; see the notes after them."], "notes_on_the_results": {"doubts": ["Cu(hfac)(vtms)*, with the layer, moves an atom of the slab by about 1.41 Å, so it doesn't simply lie on the face as that was cut.", "On PET-MAD 12 of 112 starts of Cu(hfac)(vtms)* broke up, so it may split where it reaches the slab, as most of those starts put it in a ready hole in the layer. Its state is only the lowest that stayed whole.", "On PET-MAD 40 of 112 starts of Cu(hfac)(vtms)* on the clean face broke up, so it may split as it lands. Its state is only the lowest that stayed whole.", "H*, with the layer, moves an atom of the slab by about 1.44 Å, so it doesn't simply lie on the face as that was cut.", "The top, with the layer, moves an atom of the slab by about 1.7 Å, so it doesn't simply lie on the face as that was cut."]}, "run_times": ["a search for a fragment's layers with the learned potential PET-MAD (153 atoms): 3,264 s on 16 vCPUs (AMD EPYC).", "anneals by molecular dynamics, and relaxations with a learned potential, and not DFT (135 atoms): 103 s on one shared H100.", "relaxations with a learned potential, and not DFT (135 atoms): 2 s on one shared H100.", "rev-vdW-DF2 relaxation of a slab in our DFT code, 5 runs (135 atoms): 84 to 272 s each on 16 vCPUs (AMD EPYC, Intel Xeon).", "rev-vdW-DF2 single point on a slab in our DFT code, with a search for lower electronic states, 4 runs (135 to 169 atoms): 34 to 320 s each on 16 vCPUs (AMD EPYC, Intel Xeon).", "a search for a fragment's poses with the learned potential PET-MAD (143 atoms): 3,573 s on 16 vCPUs (AMD EPYC).", "a search for a step's saddles with the learned potential PET-MAD, 3 runs (144 to 169 atoms): 4,997 to 9,190 s each on 16 vCPUs (AMD EPYC, Intel Xeon).", "a search for a fragment's poses among spectators with the learned potential PET-MAD (168 atoms): 5,455 s on 16 vCPUs (Intel Xeon).", "rev-vdW-DF2 search for a saddle and its ends in our DFT code, with the learned potential PET-MAD choosing the steps, 2 runs (169 atoms): 4,342 to 11,611 s each on 16 vCPUs (Intel Xeon).", "r²SCAN+rVV10 single point on a slab in our DFT code, with a search for lower electronic states, 2 runs (135 to 169 atoms): 271 to 417 s each on 16 vCPUs (Intel Xeon).", "optB88-vdW single point on a slab in our DFT code, with a search for lower electronic states, 2 runs (135 to 169 atoms): 183 to 224 s each on 16 vCPUs (Intel Xeon).", "RPBE single point on a slab in our DFT code, with a search for lower electronic states, 2 runs (135 to 169 atoms): 71 to 77 s each on 16 vCPUs (AMD EPYC).", "rev-vdW-DF2 relaxation of a held top in our DFT code, with the learned potential PET-MAD choosing the steps (169 atoms): 120 s on 16 vCPUs (AMD EPYC).", "rev-vdW-DF2 force constants of an adsorbate by finite differences in our DFT code, 6 runs (169 atoms): 755 to 2,422 s each on 16 vCPUs (AMD EPYC, Intel Xeon)."]}